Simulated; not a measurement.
{"formula": "Cs2KCoF6", "space_group": "Immm", "property": "magnetic ordering temperature, exchange couplings and magnons", "method": {"name": "r²SCAN+U (U = 2.3 eV on Co) fit to collinear orders' energies, with a classical Monte Carlo", "program": "The DFT code and UppASD 6.0.2", "known_error": "On oxides and fluorides with a U it was mostly too low, and came within a quarter of the measured ordering temperature for 7 of 9 in our first test but only 1 of 11 in a second, where it gave 0.1 to 2 times the measured one, and it was far too high for a ferromagnetic iodide."}, "notes": ["These values belong to the calculated collinear order, which may well not be the real one, and another order would have others.", "The couplings are from the energies of collinear orders, with the relaxed crystal held. 14 runs were made, in cells of up to 40 atoms. The k-meshes have 12 to 24 points.", "The model leaves out anisotropy, which can hold a collinear order against a small gain.", "The Curie–Weiss temperature is much rougher than an ordering temperature, and can have the wrong sign where couplings compete.", "A coupling's neighbours are the number of such pairs that an atom of its first site has, on average.", "With the same couplings, quantum spins S would have mean-field and Curie–Weiss temperatures (S + 1)/S times as large as these classical ones.", "With a U the couplings and magnons may still be too strong. Classical spins order too low, which can hide that in the temperature.", "The remaining notes are on the crystal's structure and ground state.", "In our tests on five chlorides and bromides, the gap in r²SCAN with a U was up to 1.5 eV too narrow. We have tested no fluoride, whose gap may be several eV too narrow.", "r²SCAN+U can choose the wrong magnetic order, or give one to a crystal that really has none.", "With a U, an order of the d orbitals can distort a crystal far more than it really does."], "caution": "Some of these results are doubtful; see the notes after them.", "values": {"neel_temperature_K": null, "mean_field_temperature_K": null, "curie_weiss_temperature_K": -1.3, "model_keeps_the_order": false, "magnon_bandwidth_meV": null, "mean_spins_with_what_they_induce_μB": {"Co": 4.0}, "chief_couplings": [{"pair": "Co–Co", "distance_Å": 6.32, "neighbours": 2, "spins": "opposed", "J_meV": -0.01}, {"pair": "Co–Co", "distance_Å": 6.37, "neighbours": 10, "spins": "40% opposed", "J_meV": 0.0}, {"pair": "Co–Co", "distance_Å": 8.98, "neighbours": 4, "spins": "opposed", "J_meV": -0.07}]}, "structure": {"cell": {"a": 6.325, "b": 6.371, "c": 9.047}, "sites": [["Cs", "4i", 0, 0, 0.2508], ["K", "2b", 0, 0.5, 0.5], ["Co", "2d", 0.5, 0, 0.5], ["F", "4j", 0.5, 0, 0.2841], ["F", "8n", 0.211, 0.2843, 0]], "relaxed_in": "r²SCAN+U (U = 2.3 eV on Co)", "starting_structure": "a calculated one from the Materials Project"}, "ground_state": {"method": "r²SCAN+U", "program": "dft", "energy_above_hull_meV_per_atom": 0, "magnetic_order": "antiferromagnetic", "kind_of_order_is_decided_in_this_method": false}, "notes_on_the_results": {"notes": ["They are fitted to E = −Σ J e·e over pairs of unit vectors, so a positive J favours parallel spins. There are 5 couplings, out to 9.0 Å, which take in those of longer bonds. The fit misses the energies by 0.00 meV per spin, where those energies span 0.32 meV per spin.", "All of one atom's couplings add up to: Co +0.28 meV. In such a sum each counts as positive where it favours this order. In the model, parallel spins lie 0.31 meV per spin above this order, with the structure held.", "Cooled in UppASD, the model ends in a spiral or canted state, 0.01 meV per spin below this order. That gain is 8.2% of the cooled state's energy. In that state the Co–Co pairs at 6.32 Å that are opposed in this order have a mean cosine of +1.00, and the Co–Co pairs at 6.37 Å that are parallel in this order have a mean cosine of −0.33.", "In a classical Monte Carlo (UppASD) the cooled state orders at 0.65 K, against 1.2 K in mean field. Since that state isn't the collinear order that was calculated, neither of its temperatures is given as a value. In one direction its order has next to no stiffness, since its layers or chains are hardly coupled or since couplings cancel, and a lone layer or chain of such spins never quite orders. So the Monte Carlo's figure is only an estimate: the temperature at which the order spreads across the finite sample that was simulated, or across one of its layers. Whether and where the real crystal orders would depend on its anisotropy and on quantum fluctuations, which are left out.", "The remaining notes are on the crystal's structure and ground state.", "The crystal's structure is within 0.1 Å of space group Fm-3m.", "The crystal's relaxation began in space group Fm-3m with 10 atoms in the primitive cell, and didn't keep that symmetry.", "The magnetic order is undecided, since the lowest states are too close to rank with confidence."]}, "run_times": {"this_property": ["r²SCAN+U single point, 2 runs (20 atoms, 24 k-points, spin-polarised): 23 to 24 s each on 4 vCPUs (AMD EPYC).", "r²SCAN+U single point, 12 runs (40 atoms, 12 k-points, spin-polarised): 10 to 78 s each on 16 vCPUs, summing to 4.7 min.", "UppASD, classical Heisenberg Monte Carlo temperature scan with the model's ground state (2 spins and 16 couplings per cell, supercells of some thousands of spins): 39 s on 16 vCPUs (Intel Xeon).", "Together these used 88 vCPU-minutes."]}}